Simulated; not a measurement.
{"film": "Mo3Si", "face": "Mo₃Si(110)", "precursor": "Mo(PF3)6", "co_reactants": ["SiH3Cl"], "about": "A calculated cycle of thermal atomic layer deposition (ALD), in growth on one face of the film itself, so it says nothing of nucleation on another material. Its values are calculated, and use a measurement only where they say so. The precursor and the process may never have been tried, and volatility wasn't calculated. * marks an adsorbed species, (g) a gas and (s) a solid. Formulas show which atoms are joined, and no multiple bonds.", "caveat": "In rev-vdW-DF2's tests of this slab with Cl, CO and an adatom, a finer k-mesh than the energies' moved an energy of adsorption by up to 0.008 eV (0.5%), a wider cell (where the site was the same) by 0.005 eV (0.3%), and more held layers by 0.05 eV (3.1%), where the percentages are of those energies' mean size.", "series": ["Thermal ALD on Mo₃Si(110) with SiH3Cl, in which the metal's precursor changes", "Thermal ALD on Mo₃Si(110) from Mo(PF3)6, in which the co-reactant changes", "Thermal ALD from Mo(PF3)6 and SiH3Cl, in which the film or its face changes"], "conditions": "Mo(PF3)6 at 10 Pa for 2 s, then SiH3Cl at 100 Pa for 10 s, each followed by 5 s in vacuum.", "method": {"slab": "The slab was cut from the crystal at rev-vdW-DF2's lattice (a = 4.891 Å), and is 6.7 Å thick, with its lowest 44% of atoms held and Si outermost. In rev-vdW-DF2 it had the lowest surface energy of 15 endings of 5 low-index faces that aren't polar, each in its smallest cell, at chemical potentials midway between those of the film's equilibria with its two neighbouring solids.", "dft": "Plane-wave PAW DFT in our DFT code. Each adsorbed fragment and each step was calculated alone on a slab about 11 to 14 Å wide. Learned potentials proposed poses and paths, and rev-vdW-DF2 gave the structures and the adsorbates' harmonic vibrations. r²SCAN+rVV10, optB88-vdW and RPBE are single points on those. optB88-vdW is close kin to rev-vdW-DF2, so their agreement shows little. RPBE has no dispersion, and can leave a molecule unbound on those structures, which acts as a false barrier to its landing, so its kinetics means little for bulky precursors.", "network": "The steps were listed by rule: the loss of each ligand, the scissions of small fragments, chosen transfers of H and of ligands, and the ways to volatile products. A step outside that list may be faster. A metal complex or silane that any of our cycles doses is taken only in the pose in which it lands, even where a step makes it on the face. Some have a form that is lower by 0.2 to about 2 eV, so such a step can be far too slow.", "rates": "Harmonic transition-state theory, on the adsorbates' own modes less a saddle's lowest, with those under 50 cm⁻¹ raised to that, and ideal gases with their full entropy. There's no tunnelling, and equivalent paths count once. Diffusion and a molecule's landing in its adsorbed state are assumed to have no barrier. An atom joins or leaves a solid, with no barrier, as a bare adatom. On a flat face a lone one usually lies well above the solid, so the last ligand may leave more easily at a real step or island. A metal atom can also do so with one of the face's O, as at a kink, and in a further run with one halogen. Either can give etching, which may or may not be real. Where DFT's layers of a compound film's own elements, or of Al or Zn, gather into islands, atoms also pass straight between those and the solids, which can speed etching as well as growth, though a step's values are a lone adatom's. Other atoms first have to leave theirs.", "simulation": "Our own mean-field rate equations, with 15 sites a nm² and nothing fitted to measurements, ran from the clean face for up to 100 cycles. Residues can go on building up for thousands, so even a growth that isn't marked as still changing may later fall, or stop. By-products never return, one with a metal, Si or B but no C or H leaves no faster than its vapour pressure in that functional allows (where it isn't also a reactant, and the calculated solids and 100 Pa of O2 can make it up; RPBE's is often many powers of ten above the others', and can give false etching), and the face keeps its structure. In a cycle, residues stay on top and block the face, and a solid that their chemical potentials favour is only noted. The precursor was also run by itself, on the steps that all its cycles on this face share, and once more with its metal's carbides, nitrides, oxides and phosphides free to grow and one atomic layer of the film within reach. Any carbon of its own can also become graphite, with no barrier, in a third such run, and in no other. In those three its own O, and its N except on a nitride, are crowded as its other fragments are. No other solid has a surface of its own, so the model can miss the growth of an oxide that ends a real window. The cycles ended sooner only where they repeated exactly, or were very slow to integrate. Any others are marked as still changing if their deposit varied by over 5% plus 0.005 atoms a nm² in the last 30, unless they swing. A swing's mean can depend on the time steps. The metal and each calculated compound of the film's two elements can grow, with no barrier to nucleation or to mixing, though a bare metal atom reaches a compound only through its pure solid, and one atomic layer of the earlier film can react in each cycle, or in the whole of a reactant's run by itself. Many windows rest on that depth. Si or B that nothing takes up stays adsorbed, so its dose limits itself by assumption. Bare foreign adatoms that are under 1e-20 a site name no solid, unless the face also holds islands of them, or bare carbon chains.", "crowding": "A fragment's binding weakens as in DFT's layers of it, or of one with the same two or more atoms other than H, and steeply beyond the densest, which a small cell can make too sharp for a large ligand. Any other, and NH3, is raised by the layer's spreading pressure times its van der Waals footprint, and if it's volatile by at most its binding. Any attraction in DFT's layers is left out, unless single atoms gather into islands. A gas with a calculated vapour pressure counts as volatile above 1e-4 Pa, a sharp switch that can itself start or stop the growth. Only this cycle's own layers lend their curves, so another cycle on this face may crowd the same fragment differently. A molecule that may lie on top of the layer takes almost no room, so one that evaporates slowly can pile up past a layer. A metal complex's saddle is raised as its reactants are, and any other by the mean of its two sides. There are no hydrogen bonds between unlike species, so NH3 and H2O are hindered too much. In 5678 of our rev-vdW-DF2 calculations of a fragment or a saddle in a layer of another, made after this rule was chosen, the mean rise was 0.52 eV, and 0.80 eV by this rule, whose mean error was 0.50 eV (77% of the rises' mean size). 40% of those layers were of O, CO, Cl or F, and 75% on pure metals. A full layer can jam, since a step's products need their whole size in it, which can give a false lack of growth. Growth can be very sensitive to those sizes: making one residue 7% smaller cut one cycle's a hundredfold, and giving fragments that differ only in H their own sizes, in place of one, moved some onsets by over 200 K, in several functionals alike. The model also assumes that H crowds only H, that bare metal atoms crowd only each other, that a co-reactant's own O, N, halogen, Si, B, Al or Zn species crowd only each other (but for O beside a halide or oxide precursor), and that all the rest crowd each other. In DFT's layers those groups do crowd each other. The assumption stands in for a real layer's defects and for reactions on top of it, so the groups' amounts can add up to more than a real face holds. One further run has a single group."}, "checks_against_measurements": ["This model missed our pass mark against published processes (70% of each outcome right, and temperatures within 50 K, better than guessing their median and 75% in order). So did an earlier version, whose cases guided its changes. It ran at its own doses, on flat faces, and is fitted to no case, but wasn't built blind to any. Growth counted, self-limited or not, at any temperature that the paper tried, unless one foreign solid stayed favoured. The figures are rev-vdW-DF2's. Its new cases are too few for a pass. Of 6 processes that grew the metal, it grew it in 3, but all of those are just old cases with one more dose. In 6 that grew an oxide or a nitride, it grew no metal, but nothing else either. For 7 precursors, its temperatures of decomposition were a mean 219 K from the published ones (42% of the absolute temperature; +162 K with its sign), or 120 K (23%; +40 K) if their carbon can become graphite, against 85 K for guessing their median. Many of the published ones are only upper bounds, and one is disputed. On the old cases, which are no test of the changes, it grew the metal in 19 of the 24 that did (RPBE in 4, and rev-vdW-DF2 in 2 if every adsorbate crowds every other), and wrongly in 3 of the 11 that didn't. It was off by 78 K (16%; +58 K) in 18 lowest reported temperatures of growth, against 47 K for guessing, and by 267 K (50%; +255 K) in 8 of decomposition, or 126 K (24%; +37 K) with graphite, against 86 K. Temperatures outside 50 to 650 °C count as those ends, and without graphite 9 of the 15 precursors didn't decompose below 650 °C. Most of the processes that grew the metal burn the ligands of Ru, Rh or Ir, and none confirms the model's growth from a chloride, or of a silicide or an aluminide.", "Against the tabulated enthalpies of 26 whole reactions of 12 precursors (halides, carbonyls and RuO₄), for each molecule of precursor, the mean absolute error was 1.57 eV (47% of the mean size) in rev-vdW-DF2, 1.59 (47%) in r²SCAN+rVV10, 1.94 (57%) in optB88-vdW and 1.76 (52%) in RPBE. Every one was too far uphill in every method, so the methods' spread doesn't show this error. VASP repeated three of them in all but RPBE, and was a further 0.05 to 0.36 eV uphill (2% to 13% of the error). In rev-vdW-DF2, 93 differences between them of over 0.3 eV (5.1 on average) were 15% off, and 95% had the right sign. So rev-vdW-DF2 missed our pass mark (0.5 eV and 15%). For 3 that burn two precursors' ligands, the mean absolute error was 5.53 eV (8.9% of the mean size) in rev-vdW-DF2, 4.46 (7.1%) in r²SCAN+rVV10, 5.67 (9.1%) in optB88-vdW and 4.88 (7.8%) in RPBE. So rev-vdW-DF2 missed our pass mark (the same).", "Against 15 barriers of small molecules on Ru, Rh, Ir and NiAl, derived from measurements (three are those of functionals that match molecular beams, one of them RPBE), the mean absolute error was 0.41 eV (46% of the mean size) in rev-vdW-DF2, 0.50 (55%) in r²SCAN+rVV10, 0.35 (39%) in optB88-vdW and 0.16 (18%) in RPBE. On average rev-vdW-DF2 put the 7 from the gas 0.56 eV (77%) too low, the 5 splittings on the surface 0.29 eV (31%) too low and the 3 recombinations 0.28 eV (22%) too high. In rev-vdW-DF2, 29 differences between them of over 0.2 eV (0.87 on average) were 58% off, and 86% had the right sign. So rev-vdW-DF2 missed our pass mark (0.2 eV and 25%, with differences under 50% off and 85% right in sign). RPBE met it. Trends between faces are barely tested. No measured case had a halogen, a precursor or a large ligand, or was on Mo or a silicide.", "Against 9 binding energies of H, O and small molecules on Ru, Rh and Ir, derived from measurements, the mean absolute error was 0.33 eV (29% of the mean size) in rev-vdW-DF2, 0.49 (43%) in r²SCAN+rVV10, 0.33 (29%) in optB88-vdW and 0.29 (25%) in RPBE. In rev-vdW-DF2, all of them were too strong. RPBE's error is mostly that of NH₃ and two alkanes, which it binds too weakly or not at all. In rev-vdW-DF2, 7 differences between them of over 0.2 eV (0.61 on average) were 25% off, and 100% had the right sign. So rev-vdW-DF2 missed our pass mark (0.2 eV and 25%, with differences under 50% off and 85% right in sign). Trends between faces are barely tested. No measured case had a halogen, a precursor or a large ligand, or was on Mo or a compound."], "this_network": {"fragments": 63, "steps": {"with a saddle": 70, "with no saddle on their lowest proposed path": 4, "with an estimated top": 1, "dropped, since a fragment of theirs falls apart by itself": 2}, "layers": 11}, "how_steps_are_given": "Each functional's list is the reaction energy and the barrier (electronic, in eV), and log10 of the rate constant per second at 200, 300 and 400 °C. All are for the bare face, and count from reactants that lie apart, so crowding changes them. A rate is the constant times each reactant's coverage, and a landing's is for one site at its dose's pressure. The bonds and the prefactor are rev-vdW-DF2's, and the prefactor goes with the electronic barrier at 300 °C. The lists of fastest steps rank only scissions, chosen transfers and desorption, and not additions or most other reverse steps, which may be faster.", "cycle": {"simulation": "rev-vdW-DF2's at 400 °C", "outcome": "no growth of Mo3Si", "route": "A closed route for one unit of film, which doesn't run at any useful rate. It's pieced together from the commonest steps in any of that simulation's cycles, with a preference for taking up a co-reactant and for ordinary by-products.", "net": {"reaction": "3 Mo(PF3)6(g) + 4/3 SiH3Cl(g) → Mo3Si(s) + 1/3 SiCl4(g) + 18 PF3(g) + 2 H2(g)", "electronic energy, and free energy at 200, 300 and 400 °C with each gas at 1 bar, in eV": {"rev-vdW-DF2": [7.68, -6.11, -8.7, -11.24], "r²SCAN+rVV10": [11.51, -2.28, -4.87, -7.41], "optB88-vdW": [8.24, -5.55, -8.14, -10.68], "RPBE": [4.29, -9.5, -12.09, -14.63]}, "agreement": "The functionals agree on the sign at 300 °C, where they differ by up to 7.22 eV, or 85% of its mean size.", "by_other_methods": {"about": "Enthalpy at 298 K, partly from measurement. The gases and the solid's free atoms are in each method, in Gaussians, with rev-vdW-DF2's vibrations. The atoms condense by their elements' measured enthalpies of sublimation (CRC Handbook, 2000), and a compound forms from its elements in rev-vdW-DF2. It has no spin–orbit coupling, whose lowering of a heavy atom would put deposition further downhill. No rate or simulation uses it. Against the tabulated enthalpies of 12 reductions of gaseous halides and oxides by H₂, the mean absolute error was 0.46 eV (20% of the mean size) in ωB97M-V, 0.55 (23%) in ωB97M(2) and 0.35 (15%) in CCSD(T). So ωB97M-V missed our pass mark (0.5 eV and 15%). On the 26 reactions by which the slabs' methods were checked, the mean absolute error was 0.72 eV (21% of the mean size) in ωB97M-V, 0.85 (25%) in ωB97M(2) and 0.32 (9.4%) in CCSD(T). On the 3 that burn ligands, the mean absolute error was 1.68 eV (2.7% of the mean size) in ωB97M-V, 1.68 (2.7%) in ωB97M(2) and 0.32 (2.1%) in CCSD(T) (on the 1 that gave a value). No scored case had Rh or Ir.", "enthalpy_at_25_°C_eV": {"ωB97M-V": 5.22, "ωB97M(2)": 7.55}}}, "doses": [{"dose": "Mo(PF3)6", "sum": "3 Mo(PF3)6(g) + Si* → Mo3Si(s) + 18 PF3(g)", "steps": [{"step": "Mo(PF3)6(g) → Mo(PF3)6*", "times": "3", "rev-vdW-DF2": [-0.48, 0.0, 3.2, 2.6, 2.2], "r²SCAN+rVV10": [-0.65, 0.0, 3.5, 3.5, 3.4], "optB88-vdW": [-0.7, 0.0, 3.5, 3.5, 3.4], "RPBE": [0.36, 0.36, -5.8, -4.8, -4.2]}, {"step": "Mo(PF3)6* → Mo(PF3)5* + PF3*", "times": "3", "rev-vdW-DF2": [-1.04, 1.34, -0.6, 1.9, 3.6], "r²SCAN+rVV10": [-1.19, 1.45, -1.7, 0.9, 2.8], "optB88-vdW": [-0.98, 1.25, 0.4, 2.7, 4.3], "RPBE": [0.46, 1.54, -2.7, 0.1, 2.1], "bonds_at_the_saddle": "Mo–P 3.81 Å", "log10_prefactor": 13.6}, {"step": "Mo(PF3)5* → Mo(PF3)4* + PF3*", "times": "3", "rev-vdW-DF2": [-1.78, 0.01, 12.2, 12.3, 12.3], "r²SCAN+rVV10": [-1.74, 0.0, 12.4, 12.4, 12.4], "optB88-vdW": [-1.62, 0.01, 12.2, 12.2, 12.2], "RPBE": [-1.93, 0.0, 12.4, 12.4, 12.4], "bonds_at_the_saddle": "Mo–F 2.74 Å", "log10_prefactor": 12.3}, {"step": "Mo(PF3)4* → Mo(PF3)3* + PF3*", "times": "3", "rev-vdW-DF2": [-1.24, 0.91, 5.1, 6.8, 8.0], "r²SCAN+rVV10": [-1.21, 1.13, 2.8, 4.8, 6.3], "optB88-vdW": [-1.15, 0.83, 5.9, 7.4, 8.5], "RPBE": [-1.11, 0.76, 6.7, 8.1, 9.1], "bonds_at_the_saddle": "Mo–P 3.40 Å", "log10_prefactor": 14.8}, {"step": "Mo(PF3)3* → Mo(PF3)2* + PF3*", "times": "3", "rev-vdW-DF2": [0.13, 1.26, 0.7, 3.0, 4.7], "r²SCAN+rVV10": [0.24, 1.48, -1.6, 1.1, 3.1], "optB88-vdW": [0.15, 1.21, 1.2, 3.5, 5.0], "RPBE": [-0.1, 1.14, 2.0, 4.1, 5.6], "bonds_at_the_saddle": "Mo–P 3.37 Å", "log10_prefactor": 14.1}, {"step": "Mo(PF3)2* → Mo(PF3)* + PF3*", "times": "3", "rev-vdW-DF2": [0.06, 1.13, 2.0, 4.1, 5.6], "r²SCAN+rVV10": [0.17, 1.36, -0.4, 2.1, 3.9], "optB88-vdW": [0.07, 1.08, 2.6, 4.6, 6.0], "RPBE": [-0.04, 1.08, 2.6, 4.6, 6.0], "bonds_at_the_saddle": "Mo–P 3.21 Å", "log10_prefactor": 14.1}, {"step": "Mo(PF3)* → Mo* + PF3*", "times": "3", "note": "Its lowest proposed path had no saddle. Any further barrier is the height of a pose on that path over the lowest one.", "rev-vdW-DF2": [-0.04, 1.15, 2.4, 4.6, 6.1], "r²SCAN+rVV10": [-0.06, 1.32, 0.6, 3.1, 4.9], "optB88-vdW": [-0.01, 1.11, 2.8, 5.0, 6.5], "RPBE": [0.08, 1.02, 3.8, 5.8, 7.2], "log10_prefactor": 14.7}, {"step": "PF3* → PF3(g)", "times": "18", "rev-vdW-DF2": [1.44, 1.44, 2.2, 4.6, 6.3], "r²SCAN+rVV10": [1.68, 1.68, -0.4, 2.5, 4.5], "optB88-vdW": [1.43, 1.43, 2.2, 4.7, 6.4], "RPBE": [0.87, 0.87, 8.2, 9.7, 10.6], "log10_prefactor": 17.3}, {"step": "Mo* → Mo(s)", "times": "3", "reaction_energy_eV": {"rev-vdW-DF2": -1.19, "r²SCAN+rVV10": -1.27, "optB88-vdW": -1.19, "RPBE": -1.09}}, {"step": "3 Mo(s) + Si* → Mo3Si(s)", "reaction_energy_eV": {"rev-vdW-DF2": -0.87, "r²SCAN+rVV10": -1.03, "optB88-vdW": -0.8, "RPBE": -0.95}}]}, {"dose": "SiH3Cl", "sum": "4/3 SiH3Cl(g) → 1/3 SiCl4(g) + 2 H2(g) + Si*", "steps": [{"step": "SiH3Cl(g) → SiH3Cl*", "times": "4/3", "rev-vdW-DF2": [-1.57, 0.0, 5.0, 5.0, 4.9], "r²SCAN+rVV10": [-1.69, 0.0, 5.0, 5.0, 4.9], "optB88-vdW": [-1.43, 0.0, 5.0, 5.0, 4.9], "RPBE": [-0.9, 0.0, 5.0, 5.0, 4.9]}, {"step": "SiH3Cl* → SiH2Cl* + H*", "times": "4/3", "rev-vdW-DF2": [0.25, 0.25, 10.6, 11.1, 11.5], "r²SCAN+rVV10": [0.32, 0.32, 9.9, 10.6, 11.0], "optB88-vdW": [0.27, 0.27, 10.5, 11.0, 11.4], "RPBE": [0.29, 0.29, 10.2, 10.8, 11.2], "bonds_at_the_saddle": "Si–H 2.34 Å", "log10_prefactor": 13.4}, {"step": "SiH2Cl* → SiHCl* + H*", "times": "4/3", "rev-vdW-DF2": [0.09, 0.12, 12.2, 12.3, 12.5], "r²SCAN+rVV10": [0.01, 0.02, 13.0, 13.1, 13.1], "optB88-vdW": [0.2, 0.22, 11.0, 11.4, 11.7], "RPBE": [0.14, 0.14, 11.6, 11.9, 12.1], "bonds_at_the_saddle": "Si–H 2.25 Å", "log10_prefactor": 13.4}, {"step": "SiHCl* → SiCl* + H*", "times": "4/3", "rev-vdW-DF2": [0.21, 0.21, 10.8, 11.3, 11.6], "r²SCAN+rVV10": [0.2, 0.2, 11.0, 11.4, 11.7], "optB88-vdW": [0.26, 0.26, 10.3, 10.8, 11.2], "RPBE": [0.26, 0.26, 10.3, 10.8, 11.2], "bonds_at_the_saddle": "Si–H 2.40 Å", "log10_prefactor": 13.1}, {"step": "SiCl* → Cl* + Si*", "rev-vdW-DF2": [-0.14, 0.24, 10.0, 10.4, 10.7], "r²SCAN+rVV10": [-0.07, 0.36, 8.7, 9.3, 9.8], "optB88-vdW": [-0.07, 0.27, 9.6, 10.1, 10.5], "RPBE": [0.12, 0.39, 8.4, 9.1, 9.6], "bonds_at_the_saddle": "Si–Cl 2.30 Å", "log10_prefactor": 12.5}, {"step": "SiCl* + Cl* → SiCl2*", "times": "1/3", "rev-vdW-DF2": [-0.01, 0.41, 8.0, 8.8, 9.3], "r²SCAN+rVV10": [0.02, 0.48, 7.3, 8.2, 8.8], "optB88-vdW": [-0.05, 0.39, 8.2, 9.0, 9.5], "RPBE": [0.03, 0.33, 8.8, 9.5, 9.9], "bonds_at_the_saddle": "Cl–Si 2.25 Å", "log10_prefactor": 12.4}, {"step": "SiCl2* + Cl* → SiCl3*", "times": "1/3", "rev-vdW-DF2": [-0.09, 0.25, 10.3, 10.8, 11.1], "r²SCAN+rVV10": [-0.09, 0.33, 9.4, 10.0, 10.5], "optB88-vdW": [-0.14, 0.22, 10.6, 11.0, 11.3], "RPBE": [-0.15, 0.29, 9.8, 10.4, 10.8], "bonds_at_the_saddle": "Si–Cl 3.01 Å", "log10_prefactor": 12.9}, {"step": "SiCl3* + Cl* → SiCl4*", "times": "1/3", "note": "Its top is the highest of several saddles.", "rev-vdW-DF2": [1.21, 1.47, -3.3, -0.5, 1.4], "r²SCAN+rVV10": [1.04, 1.39, -2.5, 0.1, 2.0], "optB88-vdW": [1.14, 1.47, -3.3, -0.5, 1.4], "RPBE": [0.78, 1.41, -2.6, 0.0, 1.9], "bonds_at_the_saddle": "Si–Cl 2.14 Å", "log10_prefactor": 12.4}, {"step": "SiCl4* → SiCl4(g)", "times": "1/3", "rev-vdW-DF2": [0.43, 0.43, 11.7, 12.3, 12.7], "r²SCAN+rVV10": [0.47, 0.47, 11.3, 11.9, 12.4], "optB88-vdW": [0.54, 0.54, 10.6, 11.3, 11.9], "RPBE": [-0.3, 0.0, 13.0, 13.1, 13.1], "log10_prefactor": 16.1}, {"step": "2 H* → H2*", "times": "2", "rev-vdW-DF2": [-0.2, 0.04, 13.0, 13.1, 13.1], "r²SCAN+rVV10": [-0.16, 0.1, 13.0, 13.1, 13.1], "optB88-vdW": [-0.27, 0.0, 13.0, 13.1, 13.1], "RPBE": [-0.3, 0.0, 13.0, 13.1, 13.1], "bonds_at_the_saddle": "H–H 1.39 Å", "log10_prefactor": 13.4}, {"step": "H2* → H2(g)", "times": "2", "rev-vdW-DF2": [0.38, 0.38, 11.6, 12.2, 12.5], "r²SCAN+rVV10": [0.45, 0.45, 10.9, 11.5, 12.0], "optB88-vdW": [0.32, 0.32, 12.2, 12.6, 12.9], "RPBE": [0.16, 0.16, 13.0, 13.1, 13.1], "log10_prefactor": 15.5}]}]}, "competing_reactions": {"fastest_steps_of_each_reactant_and_ligand": {"Mo(PF3)6*": [{"step": "Mo(PF3)6* → Mo(PF3)6(g)", "rev-vdW-DF2": [0.48, 0.48, 13.0, 13.1, 13.1], "r²SCAN+rVV10": [0.65, 0.65, 11.5, 12.5, 13.1], "optB88-vdW": [0.7, 0.7, 11.0, 12.0, 12.8], "RPBE": [-0.36, 0.0, 13.0, 13.1, 13.1], "log10_prefactor": 17.3}, {"step": "Mo(PF3)6* → Mo(PF3)5* + PF3*", "values": "as above"}], "SiH3Cl*": [{"step": "SiH3Cl* → SiH2Cl* + H*", "values": "as above"}, {"step": "SiH3Cl* → SiH3* + Cl*", "rev-vdW-DF2": [0.08, 0.22, 10.4, 10.8, 11.0], "r²SCAN+rVV10": [0.09, 0.23, 10.2, 10.6, 10.9], "optB88-vdW": [0.13, 0.24, 10.1, 10.6, 10.9], "RPBE": [0.23, 0.29, 9.6, 10.1, 10.5], "bonds_at_the_saddle": "Si–Cl 2.63 Å", "log10_prefactor": 12.7}, {"step": "SiH3Cl* → SiH3Cl(g)", "rev-vdW-DF2": [1.57, 1.57, 0.6, 3.4, 5.3], "r²SCAN+rVV10": [1.69, 1.69, -0.7, 2.4, 4.5], "optB88-vdW": [1.43, 1.43, 2.0, 4.6, 6.4], "RPBE": [0.9, 0.9, 7.8, 9.3, 10.4], "log10_prefactor": 17.2}], "PF3*": [{"step": "PF3* → PF2* + F*", "rev-vdW-DF2": [-0.15, 0.84, 3.9, 5.4, 6.5], "r²SCAN+rVV10": [-0.01, 0.97, 2.5, 4.3, 5.5], "optB88-vdW": [-0.16, 0.86, 3.6, 5.2, 6.3], "RPBE": [-0.2, 0.91, 3.1, 4.8, 6.0], "bonds_at_the_saddle": "P–F 2.01 Å", "log10_prefactor": 12.8}, {"step": "PF3* → PF3(g)", "values": "as above"}]}, "the_precursor_alone": {"about": "One dose and purge of the precursor on the clean face at 400 °C, in rev-vdW-DF2's simulation.", "gases_given_off_less_taken_up_per_nm2": {}, "left_on_each_nm2": {}}, "by_thermodynamics": {"about": "Each reactant's most favourable overall reaction by itself or with the film, whatever its rate, among the calculated solids and this network's gases, by rev-vdW-DF2's free energy at 300 °C.", "Mo(PF3)6": {"reaction": "9/2 Mo3Si(s) + Mo(PF3)6(g) → 17/4 Mo3P(s) + 7/4 MoP(s) + 9/2 SiF4(g)", "electronic energy, and free energy at 200, 300 and 400 °C with each gas at 1 bar, in eV": {"rev-vdW-DF2": [-14.88, -17.57, -18.08, -18.58], "r²SCAN+rVV10": [-14.8, -17.5, -18.01, -18.51], "optB88-vdW": [-15.12, -17.81, -18.32, -18.82], "RPBE": [-14.39, -17.09, -17.6, -18.1]}, "agreement": "The functionals agree on the sign at 300 °C, where they differ by up to 0.72 eV, or 4% of its mean size."}, "SiH3Cl": {"reaction": "15/16 Mo3Si(s) + SiH3Cl(g) → 9/16 Mo5Si3(s) + 1/4 SiCl4(g) + 3/2 H2(g)", "electronic energy, and free energy at 200, 300 and 400 °C with each gas at 1 bar, in eV": {"rev-vdW-DF2": [-0.74, -1.08, -1.14, -1.2], "r²SCAN+rVV10": [-0.75, -1.09, -1.15, -1.21], "optB88-vdW": [-0.6, -0.94, -1.0, -1.06], "RPBE": [-0.57, -0.91, -0.97, -1.04]}, "agreement": "The functionals agree on the sign at 300 °C, where they differ by up to 0.18 eV, or 17% of its mean size."}}, "decomposition_in_the_gas": {"method": "Single points in Gaussian bases in our DFT code, on PBE0-D3(BJ) structures, for the single steps that a search with the learned potential OrbMol-v2 found likeliest. Saddles have transition-state theory's rates, and bonds that break without one a ceiling, from rejoining at every collision. The rates are for 10 Pa of the vapour in 100 Pa of N2, and are forward ones alone, so less is lost where the products rejoin. Surfaces, chains and routes of several steps aren't counted, and can be far faster. Against 5 measured rates of silanes' and aluminium alkyls' eliminations at high pressure, the rates were off by a mean factor of 18.1 in ωB97M-V, 19.8 in PBE0-D3(BJ) and 86.0 in r²SCAN-D4. As free-energy barriers, in ωB97M-V, 8 differences between them of over 0.2 eV (0.68 on average) were 29% off, and 100% had the right sign. So ωB97M-V missed our pass mark (tenfold, with differences under 50% off and 85% right in sign). No transition metal's rate was checked, nor the slowing at low pressure. These rates aren't in the simulation.", "Mo(PF3)6": {"fastest_at_400_°C": "Mo(PF3)6 → Mo(PF3)5 + PF3", "log10 of a ceiling on the calculated channels' forward rate per second at 200, 300 and 400 °C": {"ωB97M-V": [0.9, 4.5, 6.5], "PBE0-D3(BJ)": [0.1, 3.7, 6.2], "r²SCAN-D4": [0.7, 4.3, 6.5], "ωB97M(2)": [-0.1, 3.6, 6.1]}}, "SiH3Cl": {"fastest_at_400_°C": "SiH3Cl → SiHCl + H2", "log10 of the calculated channels' forward rate per second at 200, 300 and 400 °C": {"ωB97M-V": [-16.1, -11.2, -7.7], "PBE0-D3(BJ)": [-14.9, -10.2, -6.9], "r²SCAN-D4": [-14.4, -9.8, -6.6], "ωB97M(2)": [-17.2, -12.1, -8.5], "CCSD(T)": [-16.5, -11.5, -8.0]}}}}, "simulated_growth": {"about": "Simulated every 25 °C. Growth is the metal's atoms a nm² in the last cycle, and counts from 0.15. It's unlimited, as in chemical vapour deposition, if it's over 30 or if a dose of the precursor by itself still deposits over a quarter as much after 200 to 1,900 s of it, on the shared steps, which lack any traps or routes that this cycle's add. That deposit may then still be changing, by tenfold or more. What one reactant deposits otherwise is named at about that share, and etching is a net loss of the metal. Such rates assume an endless supply of gas. Self-limited growth needn't be saturated, since the cycle may clear the residues that stop a reactant by itself. A window is where growth is self-limited, the metal's share of the deposit is within 9 at.% of the film's, the precursor doesn't go on depositing with its residues, and no foreign solid is named. One is named only if it's favoured at the end of every dose (in unlimited growth, of the precursor's), among the elements and the incomplete set of compounds, nearly all binary, that were calculated. The face also has to hold over one atom a nm² of each of its foreign elements, even if only in whole ligands, so a solid may be favoured within a window too. Of several, the one that gains most for each of its atoms is named, though another may be more stable. All four functionals put every checked deposition from a halide, a carbonyl or RuO4 too far uphill, by about half of its enthalpy's mean size, so a lack of growth, or etching, may be false even where they agree.", "rev-vdW-DF2": {"outcomes": {"50 to 650 °C": "no growth of Mo3Si"}, "°C": [100, 150, 200, 250, 300, 350, 400], "Mo in a cycle": [0, 0, 0, 0, 0, 0, 0], "Si in a cycle": [0, 0, 0, 0, 0, 0, 0], "Mo from the precursor alone": [0, 0, 0, 0, 0, 0, 0], "at_400_°C_where_the_cycles_give_no_growth": {"left_on_each_nm2": {"Si*": 21}, "most_limiting_step": "Mo(PF3)6* → Mo(PF3)5* + PF3*, in the dose and purge of Mo(PF3)6. Its barrier on the bare face is 1.34 eV. Made ten times faster both ways, it raises the growth a few cycles later from 1.2e-06 to 1.2e-05, the most of 24 tried that pile up no residue. Over the last 20 of 200 more cycles the mean growth is 1.2e-05 with that haste, and 1.2e-06 without."}}, "r²SCAN+rVV10": {"outcomes": {"50 to 650 °C": "no growth of Mo3Si"}, "°C": [100, 150, 200, 250, 300, 350, 400], "Mo in a cycle": [0, 0, 0, 0, 0, 0, 0], "Si in a cycle": [0, 0, 0, 0, 0, 0, 0], "Mo from the precursor alone": [0, 0, 0, 0, 0, 0, 0], "at_400_°C_where_the_cycles_give_no_growth": {"left_on_each_nm2": {"Si*": 21}, "most_limiting_step": "Mo(PF3)6* → Mo(PF3)5* + PF3*, in the dose and purge of Mo(PF3)6. Its barrier on the bare face is 1.45 eV. Made ten times faster both ways, it raises the growth a few cycles later from 3.1e-06 to 3.1e-05, the most of 23 tried that pile up no residue. Over the last 20 of 200 more cycles the mean growth is 3.1e-05 with that haste, and 3.1e-06 without."}}, "optB88-vdW": {"outcomes": {"50 to 650 °C": "no growth of Mo3Si"}, "°C": [100, 150, 200, 250, 300, 350, 400], "Mo in a cycle": [0, 0, 0, 0, 0, 0, 0], "Si in a cycle": [0, 0, 0, 0, 0, 0, 0], "Mo from the precursor alone": [0, 0, 0, 0, 0, 0, 0], "at_400_°C_where_the_cycles_give_no_growth": {"left_on_each_nm2": {"Si*": 19, "P*": 0.066}, "most_limiting_step": "Mo(PF3)6* → Mo(PF3)5* + PF3*, in the dose and purge of Mo(PF3)6. Its barrier on the bare face is 1.25 eV. Made ten times faster both ways, it raises the growth a few cycles later from 0.00023 to 0.0022, the most of 23 tried that pile up no residue. Over the last 20 of 200 more cycles the mean growth is 0.0014 with that haste, and 0.00022 without."}}, "RPBE": {"outcomes": {"50 to 650 °C": "no growth of Mo3Si"}, "°C": [100, 150, 200, 250, 300, 350, 400], "Mo in a cycle": [0, 0, 0, 0, 0, 0, 0], "Si in a cycle": [0, 0, 0, 0, 0, 0, 0], "Mo from the precursor alone": [0, 0, 0, 0, 0, 0, 0], "at_400_°C_where_the_cycles_give_no_growth": {"left_on_each_nm2": {"Si*": 18}}}, "rev-vdW-DF2, if every adsorbate crowds every other": {"50 to 650 °C": "no growth of Mo3Si"}, "rev-vdW-DF2, if a metal atom can join or leave the film with one halogen, as at a kink": {"50 to 650 °C": "no growth of Mo3Si"}}, "one_simulated_cycle": {"about": "Cycle 100 of rev-vdW-DF2's simulation at 400 °C, on each nm². Only the largest amounts are given.", "doses": [{"dose": "Mo(PF3)6", "gases_given_off_less_taken_up": {}, "left_after_its_purge": {"Si*": 21}, "change_in_solids": {}}, {"dose": "SiH3Cl", "gases_given_off_less_taken_up": {}, "left_after_its_purge": {"Si*": 21}, "change_in_solids": {}}]}, "simulated_window_up_to_400_°C": {"rev-vdW-DF2": "none", "r²SCAN+rVV10": "none", "optB88-vdW": "none", "RPBE": "none", "agreement": "No functional has one.", "rev-vdW-DF2, if every adsorbate crowds every other": "none", "rev-vdW-DF2, if a metal atom can join or leave the film with one halogen, as at a kink": "none"}}